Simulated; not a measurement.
{"film": "Ni2Si", "face": "δ-Ni₂Si(100)", "precursor": "Ni(CH2CHCH2)2", "co_reactants": ["Si2Cl6", "H2"], "about": "A calculated cycle of thermal atomic layer deposition (ALD), in growth on one face of the film itself, so it says nothing of nucleation on another material. Its values are calculated, and use a measurement only where they say so. The precursor and the process may never have been tried, and volatility wasn't calculated. * marks an adsorbed species, (g) a gas and (s) a solid. Formulas show which atoms are joined, and no multiple bonds.", "caveat": "In rev-vdW-DF2's tests of this slab with Cl, CO and an adatom, a finer k-mesh than the energies' moved an energy of adsorption by up to 0.007 eV (0.5%), a wider cell (where the site was the same) by 0.009 eV (0.7%), and more held layers by 0.07 eV (5.0%), where the percentages are of those energies' mean size. The film is taken to be this form of the crystal, though it may grow in another, or be amorphous.", "series": ["Thermal ALD on δ-Ni₂Si(100) with Si2Cl6 and then H2, in which the metal's precursor changes", "Thermal ALD on δ-Ni₂Si(100) from Ni(CH2CHCH2)2, in which the co-reactant changes", "Thermal ALD from Ni(CH2CHCH2)2 and Si2Cl6 and then H2, in which the film or its face changes"], "conditions": "Ni(CH2CHCH2)2 at 10 Pa for 2 s, then Si2Cl6 at 100 Pa for 10 s, then H2 at 100 Pa for 10 s, each followed by 5 s in vacuum.", "method": {"slab": "The slab was cut from the crystal at rev-vdW-DF2's lattice (a = 5.016, b = 3.715, c = 7.040 Å), and is 6.9 Å thick, with its lowest 44% of atoms held and Ni outermost. In rev-vdW-DF2 it had the lowest surface energy, by only 1 to 3%, of 57 endings of 9 low-index faces that aren't polar, each in its smallest cell, at chemical potentials midway between those of the film's equilibria with its two neighbouring solids.", "dft": "Plane-wave PAW DFT in our DFT code. Each adsorbed fragment and each step was calculated alone on a slab about 11 to 14 Å wide. Learned potentials proposed poses and paths, and rev-vdW-DF2 gave the structures and the adsorbates' harmonic vibrations. r²SCAN+rVV10, optB88-vdW and RPBE are single points on those. optB88-vdW is close kin to rev-vdW-DF2, so their agreement shows little. RPBE has no dispersion, and can leave a molecule unbound on those structures, which acts as a false barrier to its landing, so its kinetics means little for bulky precursors.", "network": "The steps were listed by rule: the loss of each ligand, the scissions of small fragments, chosen transfers of H and of ligands, and the ways to volatile products. A step outside that list may be faster. A metal complex or silane that any of our cycles doses is taken only in the pose in which it lands, even where a step makes it on the face. Some have a form that is lower by 0.2 to about 2 eV, so such a step can be far too slow. A larger ligand breaks down only by the one or two routes that a rough search with the learned potential PET-MAD found easiest, and takes H in one order. That choice matters: for one Ru precursor, adding other cycles' carbon fragments cut the growth 7 to 600 times, and the precursor's own deposition thousands of times.", "rates": "Harmonic transition-state theory, on the adsorbates' own modes less a saddle's lowest, with those under 50 cm⁻¹ raised to that, and ideal gases with their full entropy. There's no tunnelling, and equivalent paths count once. Diffusion and a molecule's landing in its adsorbed state are assumed to have no barrier. An atom joins or leaves a solid, with no barrier, as a bare adatom. On a flat face a lone one usually lies well above the solid, so the last ligand may leave more easily at a real step or island. A metal atom can also do so with one of the face's O, as at a kink, and in a further run with one halogen. Either can give etching, which may or may not be real. Where DFT's layers of a compound film's own elements, or of Al or Zn, gather into islands, atoms also pass straight between those and the solids, which can speed etching as well as growth, though a step's values are a lone adatom's. Other atoms first have to leave theirs.", "simulation": "Our own mean-field rate equations, with 15 sites a nm² and nothing fitted to measurements, ran from the clean face for up to 100 cycles. Residues can go on building up for thousands, so even a growth that isn't marked as still changing may later fall, or stop. By-products never return, one with a metal, Si or B but no C or H leaves no faster than its vapour pressure in that functional allows (where it isn't also a reactant, and the calculated solids and 100 Pa of O2 can make it up; RPBE's is often many powers of ten above the others', and can give false etching), and the face keeps its structure. In a cycle, residues stay on top and block the face, and a solid that their chemical potentials favour is only noted. The precursor was also run by itself, on the steps that all its cycles on this face share, and once more with its metal's carbides, nitrides, oxides and phosphides free to grow and one atomic layer of the film within reach. Any carbon of its own can also become graphite, with no barrier, in a third such run, and in no other. In those three its own O, and its N except on a nitride, are crowded as its other fragments are. No other solid has a surface of its own, so the model can miss the growth of an oxide that ends a real window. The cycles ended sooner only where they repeated exactly, or were very slow to integrate. Any others are marked as still changing if their deposit varied by over 5% plus 0.005 atoms a nm² in the last 30, unless they swing. A swing's mean can depend on the time steps. The metal and each calculated compound of the film's two elements can grow, with no barrier to nucleation or to mixing, though a bare metal atom reaches a compound only through its pure solid, and one atomic layer of the earlier film can react in each cycle, or in the whole of a reactant's run by itself. Many windows rest on that depth. Si or B that nothing takes up stays adsorbed, so its dose limits itself by assumption. Bare foreign adatoms that are under 1e-20 a site name no solid, unless the face also holds islands of them, or bare carbon chains.", "crowding": "A fragment's binding weakens as in DFT's layers of it, or of one with the same two or more atoms other than H, and steeply beyond the densest, which a small cell can make too sharp for a large ligand. Any other, and NH3, is raised by the layer's spreading pressure times its van der Waals footprint, and if it's volatile by at most its binding. Any attraction in DFT's layers is left out, unless single atoms gather into islands. A gas with a calculated vapour pressure counts as volatile above 1e-4 Pa, a sharp switch that can itself start or stop the growth. Only this cycle's own layers lend their curves, so another cycle on this face may crowd the same fragment differently. A molecule that may lie on top of the layer takes almost no room, so one that evaporates slowly can pile up past a layer. A metal complex's saddle is raised as its reactants are, and any other by the mean of its two sides. There are no hydrogen bonds between unlike species, so NH3 and H2O are hindered too much. In 5678 of our rev-vdW-DF2 calculations of a fragment or a saddle in a layer of another, made after this rule was chosen, the mean rise was 0.52 eV, and 0.80 eV by this rule, whose mean error was 0.50 eV (77% of the rises' mean size). 40% of those layers were of O, CO, Cl or F, and 75% on pure metals. A full layer can jam, since a step's products need their whole size in it, which can give a false lack of growth. Growth can be very sensitive to those sizes: making one residue 7% smaller cut one cycle's a hundredfold, and giving fragments that differ only in H their own sizes, in place of one, moved some onsets by over 200 K, in several functionals alike. The model also assumes that H crowds only H, that bare metal atoms crowd only each other, that a co-reactant's own O, N, halogen, Si, B, Al or Zn species crowd only each other (but for O beside a halide or oxide precursor), and that all the rest crowd each other. In DFT's layers those groups do crowd each other. The assumption stands in for a real layer's defects and for reactions on top of it, so the groups' amounts can add up to more than a real face holds. One further run has a single group. Where a layer was calculated in two cells, and its lone fragment binds more strongly in the wider one than in the narrower, that gain is left out, as is any smaller repulsion."}, "checks_against_measurements": ["This model missed our pass mark against published processes (70% of each outcome right, and temperatures within 50 K, better than guessing their median and 75% in order). So did an earlier version, whose cases guided its changes. It ran at its own doses, on flat faces, and is fitted to no case, but wasn't built blind to any. Growth counted, self-limited or not, at any temperature that the paper tried, unless one foreign solid stayed favoured. The figures are rev-vdW-DF2's. Its new cases are too few for a pass. Of 6 processes that grew the metal, it grew it in 3, but all of those are just old cases with one more dose. In 6 that grew an oxide or a nitride, it grew no metal, but nothing else either. For 7 precursors, its temperatures of decomposition were a mean 219 K from the published ones (42% of the absolute temperature; +162 K with its sign), or 120 K (23%; +40 K) if their carbon can become graphite, against 85 K for guessing their median. Many of the published ones are only upper bounds, and one is disputed. On the old cases, which are no test of the changes, it grew the metal in 19 of the 24 that did (RPBE in 4, and rev-vdW-DF2 in 2 if every adsorbate crowds every other), and wrongly in 3 of the 11 that didn't. It was off by 78 K (16%; +58 K) in 18 lowest reported temperatures of growth, against 47 K for guessing, and by 267 K (50%; +255 K) in 8 of decomposition, or 126 K (24%; +37 K) with graphite, against 86 K. Temperatures outside 50 to 650 °C count as those ends, and without graphite 9 of the 15 precursors didn't decompose below 650 °C. Most of the processes that grew the metal burn the ligands of Ru, Rh or Ir, and none confirms the model's growth from a chloride, or of a silicide or an aluminide.", "Against the tabulated enthalpies of 26 whole reactions of 12 precursors (halides, carbonyls and RuO₄), for each molecule of precursor, the mean absolute error was 1.57 eV (47% of the mean size) in rev-vdW-DF2, 1.59 (47%) in r²SCAN+rVV10, 1.94 (57%) in optB88-vdW and 1.76 (52%) in RPBE. Every one was too far uphill in every method, so the methods' spread doesn't show this error. VASP repeated three of them in all but RPBE, and was a further 0.05 to 0.36 eV uphill (2% to 13% of the error). In rev-vdW-DF2, 93 differences between them of over 0.3 eV (5.1 on average) were 15% off, and 95% had the right sign. So rev-vdW-DF2 missed our pass mark (0.5 eV and 15%). For 3 that burn two precursors' ligands, the mean absolute error was 5.53 eV (8.9% of the mean size) in rev-vdW-DF2, 4.46 (7.1%) in r²SCAN+rVV10, 5.67 (9.1%) in optB88-vdW and 4.88 (7.8%) in RPBE. So rev-vdW-DF2 missed our pass mark (the same).", "Against 15 barriers of small molecules on Ru, Rh, Ir and NiAl, derived from measurements (three are those of functionals that match molecular beams, one of them RPBE), the mean absolute error was 0.41 eV (46% of the mean size) in rev-vdW-DF2, 0.50 (55%) in r²SCAN+rVV10, 0.35 (39%) in optB88-vdW and 0.16 (18%) in RPBE. On average rev-vdW-DF2 put the 7 from the gas 0.56 eV (77%) too low, the 5 splittings on the surface 0.29 eV (31%) too low and the 3 recombinations 0.28 eV (22%) too high. In rev-vdW-DF2, 29 differences between them of over 0.2 eV (0.87 on average) were 58% off, and 86% had the right sign. So rev-vdW-DF2 missed our pass mark (0.2 eV and 25%, with differences under 50% off and 85% right in sign). RPBE met it. Trends between faces are barely tested. No measured case had a halogen, a precursor or a large ligand, or was on Mo or a silicide.", "Against 9 binding energies of H, O and small molecules on Ru, Rh and Ir, derived from measurements, the mean absolute error was 0.33 eV (29% of the mean size) in rev-vdW-DF2, 0.49 (43%) in r²SCAN+rVV10, 0.33 (29%) in optB88-vdW and 0.29 (25%) in RPBE. In rev-vdW-DF2, all of them were too strong. RPBE's error is mostly that of NH₃ and two alkanes, which it binds too weakly or not at all. In rev-vdW-DF2, 7 differences between them of over 0.2 eV (0.61 on average) were 25% off, and 100% had the right sign. So rev-vdW-DF2 missed our pass mark (0.2 eV and 25%, with differences under 50% off and 85% right in sign). Trends between faces are barely tested. No measured case had a halogen, a precursor or a large ligand, or was on Mo or a compound."], "this_network": {"fragments": 60, "steps": {"with a saddle": 87, "with an estimated top": 1, "dropped, since a fragment of theirs falls apart by itself": 1}, "layers": 13}, "how_steps_are_given": "Each functional's list is the reaction energy and the barrier (electronic, in eV), and log10 of the rate constant per second at 200, 300 and 400 °C. All are for the bare face, and count from reactants that lie apart, so crowding changes them. A rate is the constant times each reactant's coverage, and a landing's is for one site at its dose's pressure. The bonds and the prefactor are rev-vdW-DF2's, and the prefactor goes with the electronic barrier at 300 °C. The lists of fastest steps rank only scissions, chosen transfers and desorption, and not additions or most other reverse steps, which may be faster.", "cycle": {"simulation": "rev-vdW-DF2's at 175 °C", "outcome": "self-limited growth", "its last cycle's balance for each Ni atom, to two figures, without traces but with side reactions, which an endless supply of gas can make huge": "Ni(CH2CHCH2)2(g) + 0.22 Si2Cl6(g) + 1.4 H2(g) → 0.018 Ni31Si12(s) + 0.21 Ni2Si(s) + 1.3 CH3CHCH2(g) + 0.38 CH2CCH2(g) + 0.32 C2H4(g) + 0.12 C2H6(g) + 1.3 HCl(g)", "route": "One closed route along that cycle's net flows, for one unit of Ni31Si12. Others run beside it, so its net reaction needn't be the balance.", "net": {"reaction": "31 Ni(CH2CHCH2)2(g) + 6 Si2Cl6(g) + 18 H2(g) → Ni31Si12(s) + 31 CH3CHCH2(g) + 31 CH2CCH2(g) + 36 HCl(g)", "electronic energy, and free energy at 200, 300 and 400 °C with each gas at 1 bar, in eV": {"rev-vdW-DF2": [12.3, -25.01, -32.36, -39.6], "r²SCAN+rVV10": [16.38, -20.94, -28.28, -35.52], "optB88-vdW": [14.69, -22.62, -29.97, -37.21], "RPBE": [7.97, -29.34, -36.69, -43.93]}, "agreement": "The functionals agree on the sign at 300 °C, where they differ by up to 8.41 eV, or 26% of its mean size.", "by_other_methods": {"about": "Enthalpy at 298 K, partly from measurement. The gases and the solid's free atoms are in each method, in Gaussians, with rev-vdW-DF2's vibrations. The atoms condense by their elements' measured enthalpies of sublimation (CRC Handbook, 2000), and a compound forms from its elements in rev-vdW-DF2. It has no spin–orbit coupling, whose lowering of a heavy atom would put deposition further downhill. No rate or simulation uses it. Against the tabulated enthalpies of 12 reductions of gaseous halides and oxides by H₂, the mean absolute error was 0.46 eV (20% of the mean size) in ωB97M-V, 0.55 (23%) in ωB97M(2) and 0.35 (15%) in CCSD(T). So ωB97M-V missed our pass mark (0.5 eV and 15%). On the 26 reactions by which the slabs' methods were checked, the mean absolute error was 0.72 eV (21% of the mean size) in ωB97M-V, 0.85 (25%) in ωB97M(2) and 0.32 (9.4%) in CCSD(T). On the 3 that burn ligands, the mean absolute error was 1.68 eV (2.7% of the mean size) in ωB97M-V, 1.68 (2.7%) in ωB97M(2) and 0.32 (2.1%) in CCSD(T) (on the 1 that gave a value). No scored case had Rh or Ir. The double hybrid ωB97M(2) can break down on Ni and Co complexes: it gives 4.0 eV for Ni(CO)4 → Ni + 4 CO, over twice CCSD(T)'s 1.9. No scored case had Co.", "enthalpy_at_25_°C_eV": {"CCSD(T)": 15.29, "ωB97M-V": -11.17, "ωB97M(2)": 45.33}}}, "doses": [{"dose": "Ni(CH2CHCH2)2", "sum": "24 Ni2Si(s) + 31 Ni(CH2CHCH2)2(g) → 24 Ni3Si(s) + 7 Ni* + 31 CH3CHCH2(g) + 31 CH2CCH2(g)", "steps": [{"step": "Ni(CH2CHCH2)2(g) → Ni(CH2CHCH2)2*", "times": "31", "rev-vdW-DF2": [-3.05, 0.0, 3.8, 3.8, 3.8], "r²SCAN+rVV10": [-3.36, 0.0, 3.8, 3.8, 3.8], "optB88-vdW": [-2.93, 0.0, 3.8, 3.8, 3.8], "RPBE": [-1.37, 0.0, 3.8, 3.8, 3.8]}, {"step": "Ni(CH2CHCH2)2* → Ni(CH2CHCH2)* + CH2CHCH2*", "times": "31", "rev-vdW-DF2": [-0.34, 0.34, 9.6, 10.2, 10.6], "r²SCAN+rVV10": [-0.39, 0.33, 9.6, 10.2, 10.7], "optB88-vdW": [-0.33, 0.35, 9.4, 10.1, 10.5], "RPBE": [-0.48, 0.32, 9.8, 10.4, 10.8], "bonds_at_the_saddle": "Ni–C 2.66 Å", "log10_prefactor": 13.1}, {"step": "Ni(CH2CHCH2)* → Ni* + CH2CHCH2*", "times": "31", "rev-vdW-DF2": [0.02, 0.28, 10.0, 10.5, 10.9], "r²SCAN+rVV10": [0.21, 0.4, 8.8, 9.5, 10.0], "optB88-vdW": [-0.09, 0.2, 10.9, 11.3, 11.5], "RPBE": [-0.12, 0.23, 10.6, 11.0, 11.3], "bonds_at_the_saddle": "Ni–C 2.62 Å", "log10_prefactor": 13.0}, {"step": "CH2CHCH2* → CH2CCH2* + H*", "times": "31", "rev-vdW-DF2": [0.74, 1.2, 1.6, 3.5, 4.9], "r²SCAN+rVV10": [0.72, 1.16, 2.0, 3.9, 5.2], "optB88-vdW": [0.85, 1.36, -0.1, 2.1, 3.7], "RPBE": [0.84, 1.43, -0.9, 1.5, 3.1], "bonds_at_the_saddle": "C–H 1.89 Å", "log10_prefactor": 14.1}, {"step": "CH2CHCH2* + H* → CH3CHCH2*", "times": "31", "rev-vdW-DF2": [-0.22, 0.45, 8.0, 8.8, 9.4], "r²SCAN+rVV10": [-0.21, 0.44, 8.2, 9.0, 9.6], "optB88-vdW": [-0.3, 0.48, 7.7, 8.6, 9.2], "RPBE": [-0.34, 0.48, 7.7, 8.6, 9.2], "bonds_at_the_saddle": "C–H 1.58 Å", "log10_prefactor": 12.8}, {"step": "CH3CHCH2* → CH3CHCH2(g)", "times": "31", "rev-vdW-DF2": [1.38, 1.38, 3.0, 5.4, 7.0], "r²SCAN+rVV10": [1.55, 1.55, 1.2, 3.9, 5.8], "optB88-vdW": [1.37, 1.37, 3.1, 5.5, 7.1], "RPBE": [0.62, 0.62, 11.1, 12.1, 12.7], "log10_prefactor": 17.5}, {"step": "CH2CCH2* → CH2CCH2(g)", "times": "31", "rev-vdW-DF2": [1.75, 1.75, -0.7, 2.4, 4.6], "r²SCAN+rVV10": [1.97, 1.97, -3.0, 0.5, 2.9], "optB88-vdW": [1.63, 1.63, 0.6, 3.5, 5.5], "RPBE": [0.88, 0.88, 8.6, 10.1, 11.1], "log10_prefactor": 17.8}, {"step": "31/7 Ni2Si(s) → 2/7 Ni31Si12(s) + Si*", "times": "5.419", "reaction_energy_eV": {"rev-vdW-DF2": 0.79, "r²SCAN+rVV10": 0.94, "optB88-vdW": 0.69, "RPBE": 0.68}}, {"step": "Ni* → Ni(s)", "times": "24", "reaction_energy_eV": {"rev-vdW-DF2": -0.06, "r²SCAN+rVV10": -0.2, "optB88-vdW": -0.02, "RPBE": 0.08}}, {"step": "3/5 Ni31Si12(s) → 31/5 Ni3Si(s) + Si*", "times": "3.871", "reaction_energy_eV": {"rev-vdW-DF2": 0.75, "r²SCAN+rVV10": 0.75, "optB88-vdW": 0.91, "RPBE": 0.78}}, {"step": "Ni(s) + Si* → NiSi(s)", "times": "24", "reaction_energy_eV": {"rev-vdW-DF2": -0.54, "r²SCAN+rVV10": -0.59, "optB88-vdW": -0.5, "RPBE": -0.42}}, {"step": "31/19 NiSi(s) → 1/19 Ni31Si12(s) + Si*", "times": "14.71", "reaction_energy_eV": {"rev-vdW-DF2": 0.09, "r²SCAN+rVV10": 0.13, "optB88-vdW": 0.09, "RPBE": -0.04}}]}, {"dose": "Si2Cl6", "sum": "24 Ni3Si(s) + 7 Ni* + 6 Si2Cl6(g) → 36 Ni2Si(s) + 7 NiCl2* + 22 Cl*", "steps": [{"step": "Si2Cl6(g) → Si2Cl6*", "times": "6", "rev-vdW-DF2": [-1.1, 0.0, 4.7, 4.7, 4.6], "r²SCAN+rVV10": [-1.34, 0.0, 4.7, 4.7, 4.6], "optB88-vdW": [-1.19, 0.0, 4.7, 4.7, 4.6], "RPBE": [0.27, 0.27, -3.3, -2.6, -2.0]}, {"step": "Si2Cl6* → 2 SiCl3*", "times": "6", "note": "Its top isn't a converged saddle, but is held where a learned potential's was.", "rev-vdW-DF2": [-2.08, 0.31, 9.7, 10.3, 10.7], "r²SCAN+rVV10": [-2.19, 0.42, 8.5, 9.3, 9.8], "optB88-vdW": [-1.97, 0.37, 9.1, 9.8, 10.2], "RPBE": [-1.87, 0.57, 7.0, 8.0, 8.7], "log10_prefactor": 13.0}, {"step": "SiCl3* → SiCl2* + Cl*", "times": "12", "rev-vdW-DF2": [-0.22, 0.22, 10.3, 10.7, 10.9], "r²SCAN+rVV10": [-0.31, 0.11, 11.4, 11.6, 11.7], "optB88-vdW": [-0.08, 0.37, 8.7, 9.3, 9.8], "RPBE": [-0.03, 0.39, 8.4, 9.1, 9.6], "bonds_at_the_saddle": "Si–Cl 2.92 Å", "log10_prefactor": 12.6}, {"step": "SiCl2* → SiCl* + Cl*", "times": "12", "rev-vdW-DF2": [-0.13, 0.1, 11.6, 11.8, 11.9], "r²SCAN+rVV10": [-0.01, 0.17, 10.9, 11.2, 11.4], "optB88-vdW": [-0.16, 0.09, 11.8, 11.9, 12.0], "RPBE": [-0.35, 0.09, 11.7, 11.9, 12.0], "bonds_at_the_saddle": "Si–Cl 2.75 Å", "log10_prefactor": 12.7}, {"step": "SiCl* → Cl* + Si*", "times": "12", "rev-vdW-DF2": [-0.21, 0.32, 8.9, 9.5, 9.9], "r²SCAN+rVV10": [-0.26, 0.32, 9.0, 9.6, 10.0], "optB88-vdW": [-0.17, 0.35, 8.6, 9.2, 9.7], "RPBE": [0.03, 0.52, 6.8, 7.8, 8.4], "bonds_at_the_saddle": "Si–Cl 2.28 Å", "log10_prefactor": 12.3}, {"step": "2 Ni3Si(s) + Si* → 3 Ni2Si(s)", "times": "12", "reaction_energy_eV": {"rev-vdW-DF2": -0.78, "r²SCAN+rVV10": -0.88, "optB88-vdW": -0.76, "RPBE": -0.71}}, {"step": "Ni* + Cl* → NiCl*", "times": "7", "rev-vdW-DF2": [-0.12, 0.14, 11.2, 11.5, 11.7], "r²SCAN+rVV10": [-0.23, 0.12, 11.4, 11.7, 11.8], "optB88-vdW": [-0.05, 0.15, 11.1, 11.4, 11.6], "RPBE": [-0.07, 0.14, 11.2, 11.4, 11.6], "bonds_at_the_saddle": "Ni–Cl 3.02 Å", "log10_prefactor": 12.7}, {"step": "NiCl* + Cl* → NiCl2*", "times": "7", "rev-vdW-DF2": [0.18, 0.4, 8.7, 9.4, 9.9], "r²SCAN+rVV10": [0.25, 0.47, 7.9, 8.7, 9.4], "optB88-vdW": [0.13, 0.37, 9.0, 9.7, 10.1], "RPBE": [0.12, 0.34, 9.3, 9.9, 10.3], "bonds_at_the_saddle": "Ni–Cl 2.87 Å", "log10_prefactor": 12.9}]}, {"dose": "H2", "sum": "12 Ni2Si(s) + 7 NiCl2* + 18 H2(g) + 22 Cl* → Ni31Si12(s) + 36 HCl(g)", "steps": [{"step": "NiCl2* → NiCl* + Cl*", "times": "7", "rev-vdW-DF2": [-0.18, 0.22, 10.5, 10.9, 11.2], "r²SCAN+rVV10": [-0.25, 0.22, 10.4, 10.8, 11.1], "optB88-vdW": [-0.13, 0.24, 10.2, 10.7, 11.0], "RPBE": [-0.12, 0.22, 10.4, 10.8, 11.1], "bonds_at_the_saddle": "Ni–Cl 2.87 Å", "log10_prefactor": 12.8}, {"step": "H2(g) → H2*", "times": "18", "rev-vdW-DF2": [-0.58, 0.0, 5.8, 5.7, 5.7], "r²SCAN+rVV10": [-0.73, 0.0, 5.8, 5.7, 5.7], "optB88-vdW": [-0.52, 0.0, 5.8, 5.7, 5.7], "RPBE": [-0.37, 0.0, 5.8, 5.7, 5.7]}, {"step": "31/7 Ni2Si(s) → 2/7 Ni31Si12(s) + Si*", "times": "2.71", "values": "as above"}, {"step": "NiCl* → Ni* + Cl*", "times": "7", "rev-vdW-DF2": [0.12, 0.25, 9.9, 10.3, 10.7], "r²SCAN+rVV10": [0.23, 0.35, 8.9, 9.5, 10.0], "optB88-vdW": [0.05, 0.2, 10.4, 10.8, 11.1], "RPBE": [0.07, 0.21, 10.3, 10.7, 11.0], "bonds_at_the_saddle": "Ni–Cl 3.02 Å", "log10_prefactor": 12.6}, {"step": "H2* → 2 H*", "times": "18", "rev-vdW-DF2": [0.04, 0.44, 9.3, 10.0, 10.5], "r²SCAN+rVV10": [0.05, 0.41, 9.6, 10.2, 10.7], "optB88-vdW": [0.09, 0.48, 8.9, 9.6, 10.2], "RPBE": [0.01, 0.48, 8.9, 9.7, 10.2], "bonds_at_the_saddle": "H–H 1.59 Å", "log10_prefactor": 13.9}, {"step": "Cl* + H* → HCl*", "times": "36", "rev-vdW-DF2": [1.07, 1.12, 2.1, 4.2, 5.7], "r²SCAN+rVV10": [1.16, 1.21, 1.1, 3.4, 5.0], "optB88-vdW": [1.04, 1.11, 2.3, 4.4, 5.9], "RPBE": [0.94, 1.0, 3.4, 5.3, 6.7], "bonds_at_the_saddle": "Cl–H 1.34 Å", "log10_prefactor": 14.1}, {"step": "HCl* → HCl(g)", "times": "36", "rev-vdW-DF2": [0.49, 0.49, 9.5, 10.2, 10.7], "r²SCAN+rVV10": [0.6, 0.6, 8.3, 9.2, 9.9], "optB88-vdW": [0.49, 0.49, 9.5, 10.2, 10.7], "RPBE": [0.12, 0.12, 13.0, 13.1, 13.1], "log10_prefactor": 14.5}, {"step": "Ni* → Ni(s)", "times": "7", "values": "as above"}, {"step": "Ni(s) + Si* → NiSi(s)", "times": "7", "values": "as above"}, {"step": "31/19 NiSi(s) → 1/19 Ni31Si12(s) + Si*", "times": "4.29", "values": "as above"}]}]}, "competing_reactions": {"fastest_steps_of_each_reactant_and_ligand": {"Ni(CH2CHCH2)2*": [{"step": "Ni(CH2CHCH2)2* → Ni(CH2CHCH2)* + CH2CHCH2*", "values": "as above"}, {"step": "Ni(CH2CHCH2)2* → Ni(CH2CHCH2)(CH2CHCH)* + H*", "rev-vdW-DF2": [0.28, 0.75, 6.2, 7.4, 8.2], "r²SCAN+rVV10": [0.25, 0.75, 6.2, 7.4, 8.2], "optB88-vdW": [0.36, 0.83, 5.4, 6.7, 7.7], "RPBE": [0.33, 0.82, 5.5, 6.8, 7.7], "bonds_at_the_saddle": "C–H 1.81 Å", "log10_prefactor": 14.0}, {"step": "Ni(CH2CHCH2)2* + H* → Ni(CH2CHCH2)* + CH3CHCH2*", "rev-vdW-DF2": [-0.56, 0.81, 4.2, 5.7, 6.8], "r²SCAN+rVV10": [-0.59, 0.91, 3.2, 4.8, 6.0], "optB88-vdW": [-0.64, 0.78, 4.5, 6.0, 7.0], "RPBE": [-0.82, 0.84, 3.8, 5.4, 6.5], "bonds_at_the_saddle": "Ni–C 2.14 Å, C–H 1.65 Å", "log10_prefactor": 12.8}, {"step": "Ni(CH2CHCH2)2* → Ni(CH2CHCH2)2(g)", "rev-vdW-DF2": [3.05, 3.05, -14.1, -8.5, -4.6], "r²SCAN+rVV10": [3.36, 3.36, -17.5, -11.3, -7.0], "optB88-vdW": [2.93, 2.93, -12.8, -7.4, -3.7], "RPBE": [1.37, 1.37, 3.8, 6.3, 8.0], "log10_prefactor": 18.3}], "Si2Cl6*": [{"step": "Si2Cl6* → 2 SiCl3*", "values": "as above"}, {"step": "Si2Cl6* → SiCl2SiCl3* + Cl*", "rev-vdW-DF2": [-1.62, 0.27, 9.5, 10.0, 10.3], "r²SCAN+rVV10": [-1.72, 0.32, 8.9, 9.5, 9.9], "optB88-vdW": [-1.48, 0.31, 9.1, 9.6, 10.0], "RPBE": [-1.23, 0.45, 7.6, 8.4, 9.0], "bonds_at_the_saddle": "Cl–Si 2.10 Å", "log10_prefactor": 12.3}, {"step": "Si2Cl6* → Si2Cl6(g)", "rev-vdW-DF2": [1.1, 1.1, 6.4, 8.3, 9.5], "r²SCAN+rVV10": [1.34, 1.34, 3.8, 6.1, 7.7], "optB88-vdW": [1.19, 1.19, 5.5, 7.5, 8.9], "RPBE": [-0.27, 0.0, 13.0, 13.1, 13.1], "log10_prefactor": 17.9}], "H2*": [{"step": "H2* → 2 H*", "values": "as above"}, {"step": "H2* → H2(g)", "rev-vdW-DF2": [0.58, 0.58, 9.0, 9.9, 10.6], "r²SCAN+rVV10": [0.73, 0.73, 7.4, 8.6, 9.5], "optB88-vdW": [0.52, 0.52, 9.7, 10.5, 11.1], "RPBE": [0.37, 0.37, 11.2, 11.7, 12.1], "log10_prefactor": 15.0}], "CH2CHCH2*": [{"step": "CH2CHCH2* → CH2CHCH* + H*", "rev-vdW-DF2": [0.63, 0.92, 4.5, 5.9, 7.0], "r²SCAN+rVV10": [0.54, 0.92, 4.5, 5.9, 7.0], "optB88-vdW": [0.7, 0.98, 3.8, 5.3, 6.5], "RPBE": [0.73, 1.1, 2.5, 4.3, 5.6], "bonds_at_the_saddle": "C–H 1.99 Å", "log10_prefactor": 14.0}, {"step": "CH2CHCH2* → CH2CCH2* + H*", "values": "as above"}, {"step": "CH2CHCH2* → CH2CH* + CH2*", "rev-vdW-DF2": [0.84, 1.21, 0.1, 2.2, 3.8], "r²SCAN+rVV10": [0.72, 1.18, 0.4, 2.5, 4.0], "optB88-vdW": [0.83, 1.28, -0.6, 1.6, 3.3], "RPBE": [0.9, 1.32, -1.1, 1.3, 2.9], "bonds_at_the_saddle": "C–C 2.10 Å", "log10_prefactor": 12.9}]}, "the_precursor_alone": {"about": "One dose and purge of the precursor on the clean face at 400 °C, in rev-vdW-DF2's simulation.", "gases_given_off_less_taken_up_per_nm2": {"CH2CCH2(g)": 200000, "Ni(CH2CHCH2)2(g)": -170000, "CH3CHCH2(g)": 150000, "H2(g)": 25000, "C2H2(g)": 520, "C2H4(g)": 26, "CH4(g)": 13}, "left_on_each_nm2": {"Ni*": 3.9, "C2*": 3.6}, "one_of_its_routes": "Ni(CH2CHCH2)2(g) → Ni(s) + CH3CHCH2(g) + CH2CCH2(g)", "steps": [{"step": "Ni(CH2CHCH2)2(g) → Ni(CH2CHCH2)2*", "values": "as above"}, {"step": "Ni(CH2CHCH2)2* → Ni(CH2CHCH2)* + CH2CHCH2*", "values": "as above"}, {"step": "CH2CHCH2* → CH2CCH2* + H*", "values": "as above"}, {"step": "Ni(CH2CHCH2)* + H* → Ni* + CH3CHCH2*", "note": "Its top is the highest of several saddles.", "rev-vdW-DF2": [-0.2, 0.44, 8.1, 9.0, 9.6], "r²SCAN+rVV10": [0.0, 0.43, 8.3, 9.1, 9.7], "optB88-vdW": [-0.39, 0.49, 7.7, 8.6, 9.2], "RPBE": [-0.45, 0.47, 7.8, 8.7, 9.3], "bonds_at_the_saddle": "Ni–C 2.01 Å, C–H 1.52 Å", "log10_prefactor": 12.9}, {"step": "CH3CHCH2* → CH3CHCH2(g)", "values": "as above"}, {"step": "CH2CCH2* → CH2CCH2(g)", "values": "as above"}, {"step": "Ni* → Ni(s)", "values": "as above"}]}, "by_thermodynamics": {"about": "Each reactant's most favourable overall reaction by itself or with the film, whatever its rate, among the calculated solids and this network's gases, by rev-vdW-DF2's free energy at 300 °C.", "Ni(CH2CHCH2)2": {"reaction": "12/7 Ni2Si(s) + Ni(CH2CHCH2)2(g) → 1/7 Ni31Si12(s) + 7/2 C(s) + 5/2 CH4(g)", "electronic energy, and free energy at 200, 300 and 400 °C with each gas at 1 bar, in eV": {"rev-vdW-DF2": [-4.05, -4.83, -4.98, -5.12], "r²SCAN+rVV10": [-4.15, -4.93, -5.08, -5.22], "optB88-vdW": [-4.08, -4.86, -5.01, -5.15], "RPBE": [-3.46, -4.24, -4.39, -4.53]}, "agreement": "The functionals agree on the sign at 300 °C, where they differ by up to 0.69 eV, or 14% of its mean size."}, "Si2Cl6": {"reaction": "1/2 Ni2Si(s) + Si2Cl6(g) → NiSi(s) + 3/2 SiCl4(g)", "electronic energy, and free energy at 200, 300 and 400 °C with each gas at 1 bar, in eV": {"rev-vdW-DF2": [-0.29, -0.54, -0.58, -0.63], "r²SCAN+rVV10": [-0.32, -0.58, -0.62, -0.66], "optB88-vdW": [-0.21, -0.47, -0.51, -0.55], "RPBE": [-0.27, -0.53, -0.57, -0.61]}, "agreement": "The functionals agree on the sign at 300 °C, where they differ by up to 0.11 eV, or 19% of its mean size."}, "H2": "none"}, "decomposition_in_the_gas": {"method": "Single points in Gaussian bases in our DFT code, on PBE0-D3(BJ) structures, for the single steps that a search with the learned potential OrbMol-v2 found likeliest. Saddles have transition-state theory's rates, and bonds that break without one a ceiling, from rejoining at every collision. The rates are for 10 Pa of the vapour in 100 Pa of N2, and are forward ones alone, so less is lost where the products rejoin. Surfaces, chains and routes of several steps aren't counted, and can be far faster. Against 5 measured rates of silanes' and aluminium alkyls' eliminations at high pressure, the rates were off by a mean factor of 18.1 in ωB97M-V, 19.8 in PBE0-D3(BJ) and 86.0 in r²SCAN-D4. As free-energy barriers, in ωB97M-V, 8 differences between them of over 0.2 eV (0.68 on average) were 29% off, and 100% had the right sign. So ωB97M-V missed our pass mark (tenfold, with differences under 50% off and 85% right in sign). No transition metal's rate was checked, nor the slowing at low pressure. These rates aren't in the simulation.", "Ni(CH2CHCH2)2": {"fastest_at_400_°C": "Ni(CH2CHCH2)2 → Ni + CH2CHCH2CH2CHCH2", "doubts": ["Some of these results are doubtful; see the notes after them."], "log10 of a ceiling on the calculated channels' forward rate per second at 200, 300 and 400 °C": {"ωB97M-V": [-9.1, -4.5, -1.2], "PBE0-D3(BJ)": [-11.0, -6.0, -2.5], "r²SCAN-D4": [-18.6, -11.8, -7.0], "ωB97M(2)": [-25.7, -17.7, -12.1], "CCSD(T)": [-18.4, -12.1, -7.7]}, "notes_on_the_results": {"doubts": ["The fastest channel, Ni(CH2CHCH2)2 → Ni + CH2CHCH2CH2CHCH2, needs a change of spin, so its real rate may be lower by many powers of ten.", "ωB97M-V's energy of Ni(CH2CHCH2)2 → Ni + CH2CHCH2CH2CHCH2 is 84 kJ/mol below CCSD(T)'s 334 (both electronic), so the main value is unsure.", "The energy of Ni(CH2CHCH2)2 → Ni + CH2CHCH2CH2CHCH2 by ωB97M(2) lies 66 kJ/mol outside the other functionals' 250 to 357 (all electronic). Either side may be wrong."]}}, "Si2Cl6": {"fastest_at_400_°C": "Si2Cl6 → SiCl4 + SiCl2", "log10 of the calculated channels' forward rate per second at 200, 300 and 400 °C": {"ωB97M-V": [-7.2, -3.5, -1.0], "PBE0-D3(BJ)": [-7.7, -3.9, -1.3], "r²SCAN-D4": [-7.7, -4.0, -1.3], "ωB97M(2)": [-8.3, -4.4, -1.7], "CCSD(T)": [-8.8, -4.8, -2.1]}}, "H2": {"fastest_at_400_°C": "H2 → 2 H", "log10 of a ceiling on the calculated channels' forward rate per second at 200, 300 and 400 °C": {"ωB97M-V": [-39.8, -31.6, -25.8], "PBE0-D3(BJ)": [-38.0, -30.1, -24.5], "r²SCAN-D4": [-39.4, -31.3, -25.6], "ωB97M(2)": [-39.8, -31.6, -25.8], "CCSD(T)": [-40.2, -31.9, -26.1]}}}}, "simulated_growth": {"about": "Simulated every 25 °C. Growth is the metal's atoms a nm² in the last cycle, and counts from 0.15. It's unlimited, as in chemical vapour deposition, if it's over 30 or if a dose of the precursor by itself still deposits over a quarter as much after 200 to 1,900 s of it, on the shared steps, which lack any traps or routes that this cycle's add. That deposit may then still be changing, by tenfold or more. What one reactant deposits otherwise is named at about that share, and etching is a net loss of the metal. Such rates assume an endless supply of gas. Self-limited growth needn't be saturated, since the cycle may clear the residues that stop a reactant by itself. A window is where growth is self-limited, the metal's share of the deposit is within 9 at.% of the film's, the precursor doesn't go on depositing with its residues, and no foreign solid is named. One is named only if it's favoured at the end of every dose (in unlimited growth, of the precursor's), among the elements and the incomplete set of compounds, nearly all binary, that were calculated. The face also has to hold over one atom a nm² of each of its foreign elements, even if only in whole ligands, so a solid may be favoured within a window too. Of several, the one that gains most for each of its atoms is named, though another may be more stable. Wherever growth passed those tests as self-limited, up to five cycles were also run with the precursor's dose 100 times as long, and likewise with that of any co-reactant with Al or Zn. The precursor's part of a deposit is its metal, and that co-reactant's is all the rest. Unless that part was then under 4.5 atoms a nm², or under 7.5 times the usual growth, whole runs followed with the dose 10 and 100 times as long, and one that swings gives its mean. A rise from one length to the next is steep if each usual dose's length adds over 0.15 atoms a nm², and over a quarter of the usual growth. Growth doesn't count as self-limited where that part passes 45 atoms a nm² (80 for the precursor on a metal, with a co-reactant of Si or B, or with one of Al or Zn where the precursor alone deposits under 0.15) with or after a steep rise, even if it then levels off. Where the hundredfold dose gave under 45, but over 13.5 and over 22.5 times the usual growth, a dose 1,000 times as long was run too, which counts only if its own rise is steep. All those runs start from the clean face, which a longer dose can poison sooner, so a rise can be missed. The amounts are given up to 400 °C, and not for the further runs. All four functionals put every checked deposition from a halide, a carbonyl or RuO4 too far uphill, by about half of its enthalpy's mean size, so a lack of growth, or etching, may be false even where they agree.", "doubt": "Any metal from the precursor by itself grows at this compound face's rates, though it would soon cover the face, so such growth may be false. At 200 °C in optB88-vdW the deposit rises in step with the precursor's dose, though the precursor alone deposits almost nothing. That run has only the shared steps, and may crowd the precursor's own O, N or Si differently, so either result may be false. As the precursor lands, a ligand already lets go of much of its hold on the metal, so its binding includes that, and its first barriers aren't those of the whole molecule. Whether a search finds such a form is partly chance, and can make similar precursors' binding differ by over 2 eV. The precursor's carbon has no sink in the model's main runs, so any that stays shuts the face, and limits the growth by assumption. A lack of deposition by the precursor alone, or a window's upper end, is therefore no sign that it's stable. In the other limit, if its carbon can also become graphite with no barrier, which may be too easy, the precursor alone first goes on depositing at 125 °C in rev-vdW-DF2. Only bare C atoms and chains become graphite, so any other fragments can jam the face, and delay that by over 100 K. In rev-vdW-DF2 at 175 °C more of the metal goes into Ni31Si12 than into Ni2Si. It counts as the film because the whole deposit is within 9 at.% of its composition. Growth counts as self-limited at 150 to 175 °C in optB88-vdW, though it's unlimited at a lower temperature. Only thresholds tell the two apart, so it may still rise in step with the dose. Whether rev-vdW-DF2 has a window rests on which adsorbates are assumed to crowd each other.", "rev-vdW-DF2": {"outcomes": {"50 to 150 °C": "self-limited growth, off the film's composition", "175 °C": "self-limited growth", "200 to 225 °C": "unlimited growth, off the film's composition, with solid C favoured; the precursor by itself deposits more if its residues can form Ni3C (which is unstable to its elements at 300 °C, and so stands for an impure film)", "250 to 650 °C": "unlimited growth, off the film's composition, with solid C favoured"}, "°C": [100, 150, 200, 250, 300, 350, 400], "Ni in a cycle": [3.3, 3.5, 5.6, 44, 570, 180000, 170000], "Si in a cycle": [0.04, 0.49, 0.72, 1.3, 2.0, 2.2, 2.2], "Ni from the precursor alone, with no sink for its carbon": [0, 0.32, 1.7, 21, 460, 180000, 170000], "the same if its residues can form solids": [0, 0.43, 2.7, 23, 500, 180000, 170000], "Ni from the precursor alone, if its residues can form solids, and its carbon graphite, with no barrier": [0, 1.9, 5.6, 45, 750, 180000, 170000], "atoms a nm² in a cycle with longer doses of Ni(CH2CHCH2)2": {"175 °C": {"times as long": [1, 10, 100], "Ni": [4.3, 8.8, 58], "Si": [1.9, 0.63, 0.63]}}, "C left in broken ligands by its first dose": [8.7, 2.9, 3.9, 4.0, 5.6, 3.9, 7.3]}, "r²SCAN+rVV10": {"outcomes": {"50 to 150 °C": "self-limited growth, off the film's composition", "175 to 225 °C": "growth, off the film's composition; the deposit rises steeply with a longer dose of Ni(CH2CHCH2)2, to several layers", "250 °C": "unlimited growth, off the film's composition, with solid C favoured; the precursor by itself deposits more if its residues can form Ni3C (which is unstable to its elements at 300 °C, and so stands for an impure film)", "275 to 650 °C": "unlimited growth, off the film's composition, with solid C favoured"}, "°C": [100, 150, 200, 250, 300, 350, 400], "Ni in a cycle": [3.4, 3.8, 7.4, 52, 390, 3000, 23000], "Si in a cycle": [0.025, 0.38, 0.65, 0.87, 1.5, 2.0, 2.2], "Ni from the precursor alone, with no sink for its carbon": [0.0054, 0.42, 0.83, 12, 260, 2900, 23000], "the same if its residues can form solids": [0.0053, 0.43, 0.97, 15, 280, 3200, 25000], "Ni from the precursor alone, if its residues can form solids, and its carbon graphite, with no barrier": [0, 1.8, 7.5, 56, 620, 5600, 170000], "atoms a nm² in a cycle with longer doses of Ni(CH2CHCH2)2": {"150 °C": {"times as long": [1, 10, 100], "Ni": [3.8, 7.8, 48], "Si": [0.38, 0.38, 0.38]}, "175 °C": {"times as long": [1, 10, 100], "Ni": [4.6, 15, 120], "Si": [0.58, 0.58, 0.58]}, "200 °C": {"times as long": [1, 10, 100], "Ni": [7.4, 43, 350], "Si": [0.65, 0.65, 0.65]}, "225 °C": {"times as long": [1, 10, 100], "Ni": [17, 130, 810], "Si": [0.73, 0.73, 0.73]}}, "C left in broken ligands by its first dose": [9.0, 8.6, 6.1, 5.7, 10, 8.8, 7.0]}, "optB88-vdW": {"outcomes": {"50 to 100 °C": "self-limited growth, off the film's composition", "125 °C": "unlimited growth, off the film's composition, with solid C favoured", "150 °C": "self-limited growth, off the film's composition", "175 °C": "self-limited growth; a dose converts or removes nearly all of the main solid within reach, so the amounts may depend on that assumed depth", "200 °C": "growth; a dose converts or removes nearly all of the main solid within reach, so the amounts may depend on that assumed depth; the deposit rises steeply with a longer dose of Ni(CH2CHCH2)2, to several layers", "225 °C": "growth, off the film's composition; the deposit rises steeply with a longer dose of Ni(CH2CHCH2)2, to several layers", "250 to 650 °C": "unlimited growth, off the film's composition, with solid C favoured"}, "°C": [100, 150, 200, 250, 300, 350, 400], "Ni in a cycle": [3.3, 3.4, 4.4, 71, 1400, 180000, 170000], "Si in a cycle": [0.013, 0.28, 2.0, 1.5, 2.2, 2.4, 2.4], "Ni from the precursor alone, with no sink for its carbon": [0, 0.13, 0.018, 0.028, 950, 180000, 170000], "Ni from the precursor alone, if its residues can form solids, and its carbon graphite, with no barrier": [0, 2.5, 4.7, 73, 2000, 180000, 170000], "atoms a nm² in a cycle with longer doses of Ni(CH2CHCH2)2": {"200 °C": {"times as long": [1, 10, 100], "Ni": [4.4, 17, 130], "Si": [2.0, 0.84, 0.84]}, "225 °C": {"times as long": [1, 10, 100], "Ni": [13, 99, 720], "Si": [1.1, 1.1, 1.1]}}, "C left in broken ligands by its first dose": [8.6, 1.5, 2.4, 2.5, 6.8, 4.2, 6.0]}, "RPBE": {"outcomes": {"50 to 75 °C": "self-limited growth, off the film's composition", "100 to 400 °C": "unlimited growth, off the film's composition, with solid C favoured", "425 to 625 °C": "unlimited growth, off the film's composition", "650 °C": "unlimited growth, off the film's composition, with solid C favoured"}, "°C": [100, 150, 200, 250, 300, 350, 400], "Ni in a cycle": [9.1, 230, 4000, 35000, 130000, 170000, 170000], "Si in a cycle": [0, 0, 0, 0, 0, 0, 0], "Ni from the precursor alone, with no sink for its carbon": [8.0, 230, 4000, 35000, 130000, 170000, 170000], "Ni from the precursor alone, if its residues can form solids, and its carbon graphite, with no barrier": [8.0, 230, 4000, 35000, 130000, 180000, 170000], "atoms a nm² in a cycle with longer doses of Ni(CH2CHCH2)2": {"75 °C": {"times as long": [1, 10, 100], "Ni": [4.1, 8.9, 54]}}, "C left in broken ligands by its first dose": [6.3, 0.59, 0.0096, 0.04, 0.19, 0.79, 0.3]}, "rev-vdW-DF2, if every adsorbate crowds every other": {"50 to 75 °C": "unlimited growth, off the film's composition, with solid C favoured", "100 to 125 °C": "growth, off the film's composition; the deposit rises steeply with a longer dose of Ni(CH2CHCH2)2, to several layers", "150 to 650 °C": "unlimited growth, off the film's composition, with solid C favoured"}, "rev-vdW-DF2, if a metal atom can join or leave the film with one halogen, as at a kink": {"50 to 150 °C": "self-limited growth, off the film's composition", "175 °C": "self-limited growth", "200 to 225 °C": "unlimited growth, off the film's composition, with solid C favoured; the precursor by itself deposits more if its residues can form Ni3C (which is unstable to its elements at 300 °C, and so stands for an impure film)", "250 to 650 °C": "unlimited growth, off the film's composition, with solid C favoured"}}, "one_simulated_cycle": {"about": "Cycle 30 of rev-vdW-DF2's simulation at 175 °C, on each nm². Only the largest amounts are given.", "doses": [{"dose": "Ni(CH2CHCH2)2", "gases_given_off_less_taken_up": {"CH3CHCH2(g)": 5.7, "Ni(CH2CHCH2)2(g)": -4.3, "CH2CCH2(g)": 1.6, "H2(g)": 1.1, "C2H2(g)": 0.033, "C2H4(g)": 0.0076}, "left_after_its_purge": {"C2*": 1.8, "NiCl*": 1.1, "Cl*": 0.85, "Ni*": 0.58, "CHC*": 0.12}, "change_in_solids": {"Ni3Si(s)": 3.5, "Ni2Si(s)": -2.2, "Ni31Si12(s)": -0.11, "Ni(s)": 0.02}}, {"dose": "Si2Cl6", "gases_given_off_less_taken_up": {"Si2Cl6(g)": -0.93, "H2(g)": 0.065, "HCl(g)": 0.021}, "left_after_its_purge": {"Cl*": 4.1, "C2*": 1.9, "NiCl2*": 1.7}, "change_in_solids": {"Ni2Si(s)": 5.8, "Ni3Si(s)": -3.5, "Ni31Si12(s)": -0.038, "Ni(s)": -0.02}}, {"dose": "H2", "gases_given_off_less_taken_up": {"H2(g)": -7.2, "HCl(g)": 5.6, "C2H4(g)": 1.4, "C2H6(g)": 0.54}, "left_after_its_purge": {"Cl*": 1.9, "NiCl*": 0.097}, "change_in_solids": {"Ni2Si(s)": -2.8, "Ni31Si12(s)": 0.23, "Ni3Si(s)": 0.075}}]}, "simulated_window_up_to_400_°C": {"rev-vdW-DF2": "175 °C", "r²SCAN+rVV10": "none", "optB88-vdW": "175 °C", "RPBE": "none", "agreement": "The functionals disagree on whether there is one.", "rev-vdW-DF2, if every adsorbate crowds every other": "none", "rev-vdW-DF2, if a metal atom can join or leave the film with one halogen, as at a kink": "175 °C", "what the precursor's own deposition leaves of each window if its carbon can also become graphite with no barrier": {"rev-vdW-DF2": "none", "optB88-vdW": "none"}, "caveat": "Within rev-vdW-DF2's window, a long dose of the precursor by itself favours solid C. It might go on decomposing on that solid, which the model can't show, so a real window may end far lower.", "solids_within_a_cycle": "At 175 °C rev-vdW-DF2 favours solid C after Ni(CH2CHCH2)2, by 1.37 eV an atom; and C after Si2Cl6, by 1.07 eV an atom. The model keeps such atoms on top, for another dose to remove, so a real film may be less pure, or that solid.", "self-limited growth, without the window's other conditions": {"rev-vdW-DF2": "50 to 175 °C", "r²SCAN+rVV10": "50 to 150 °C", "optB88-vdW": "50 to 100 and 150 to 175 °C", "RPBE": "50 to 75 °C"}}}